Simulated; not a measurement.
{"series": "Ti(CH3CH(CH2)CH3)Cl3* + H* → TiCl3* + CH3CH(CH3)CH3* (CH3CH(CH2)CH3 is isobutyl, C4H9), on the clean faces of conductors", "what_changes": "the face", "about": "These values are gathered from the members' own records, and the series may have further members that aren't given here. A pair of members is compared in the methods that have both. The methods disagree on it if two put it in opposite orders, each by more than any stated margin, and it's otherwise too close to tell if one is within that margin. Signs are counted likewise. A percentage is null where the mean size is within the margin. Agreement between methods doesn't show that they're right.", "quantities": [{"quantity": "the reaction's energy, in eV", "methods_and_checks": ["Plane-wave PAW DFT. rev-vdW-DF2 made the structures and vibrations, from starts that learned potentials proposed, and r²SCAN+rVV10, optB88-vdW and RPBE are single points on those structures. optB88-vdW is close kin to rev-vdW-DF2, so their agreement shows little, and RPBE has no dispersion, so it binds large fragments too weakly. A star marks what is adsorbed. Each fragment is alone in its cell on a clean face, where a film that grows is crowded and rough. Energies are electronic, with no zero-point energy unless they say so. Against 9 binding energies of H, O and small molecules on Ru, Rh and Ir, derived from measurements, the mean absolute error was 0.33 eV (29% of the mean size) in rev-vdW-DF2, 0.49 (43%) in r²SCAN+rVV10, 0.33 (29%) in optB88-vdW and 0.29 (25%) in RPBE. In rev-vdW-DF2, all of them were too strong. RPBE's error is mostly that of NH₃ and two alkanes, which it binds too weakly or not at all. In rev-vdW-DF2, 7 differences between them of over 0.2 eV (0.61 on average) were 25% off, and 100% had the right sign. So rev-vdW-DF2 missed our pass mark (0.2 eV and 25%, with differences under 50% off and 85% right in sign). Trends between faces are barely tested. No measured case had a halogen, a precursor or a large ligand, or was on Mo or a compound. In all 26 whole reactions that were checked against tabulated enthalpies (of metal halides, carbonyls and RuO₄), all four methods put the way from the gaseous precursor to the film too far uphill, by a mean 1.6 to 1.9 eV a molecule (47% to 57% of the mean size). Their spread doesn't show this error, and how it's shared among the steps is unknown."], "members": [{"member": "Al₃Ti(110)", "note": "TiCl3* has a moment in r²SCAN+rVV10 that differs from rev-vdW-DF2's by over 2 μB, so that energy may include the slab's own magnetism.", "rev-vdW-DF2": -0.28, "r²SCAN+rVV10": -0.38, "optB88-vdW": -0.31, "RPBE": -0.88}, {"member": "γ-TiAl(110)", "note": "TiCl3* has a moment, but r²SCAN+rVV10 would make the whole slab a magnet. So that method ran without spin, and its energy includes rev-vdW-DF2's change with spin, of -0.01 eV. TiCl3* has a moment in RPBE that differs from rev-vdW-DF2's by over 2 μB, so that energy may include the slab's own magnetism.", "rev-vdW-DF2": 0.13, "r²SCAN+rVV10": 0.22, "optB88-vdW": 0.11, "RPBE": -0.48}], "agreement": {"margin": 0.05, "all methods but RPBE": {"on_each_member's_sign": {"agree": 2, "disagree": 0}, "on_each_pair's_order": {"agree": 1, "disagree": 0}}, "all methods": {"on_each_member's_sign": {"agree": 1, "disagree": 1}, "on_each_pair's_order": {"agree": 1, "disagree": 0}}, "r²SCAN+rVV10 against rev-vdW-DF2": {"on_each_member's_sign": {"agree": 2, "disagree": 0}, "on_each_pair's_order": {"agree": 1, "disagree": 0}, "mean_difference": -0.005, "mean_absolute_difference_as_percent_of_the_mean_size": 46.3, "mean_absolute_difference_in_changes_between_members_as_percent_of_their_mean_size": 46.3}, "optB88-vdW against rev-vdW-DF2": {"on_each_member's_sign": {"agree": 2, "disagree": 0}, "on_each_pair's_order": {"agree": 1, "disagree": 0}, "mean_difference": -0.025, "mean_absolute_difference_as_percent_of_the_mean_size": 12.2, "mean_absolute_difference_in_changes_between_members_as_percent_of_their_mean_size": 2.4}, "RPBE against rev-vdW-DF2": {"on_each_member's_sign": {"agree": 1, "disagree": 1}, "on_each_pair's_order": {"agree": 1, "disagree": 0}, "mean_difference": -0.605, "mean_absolute_difference_as_percent_of_the_mean_size": 295.1, "mean_absolute_difference_in_changes_between_members_as_percent_of_their_mean_size": 2.4}}}, {"quantity": "the barrier, as the rise from the reactants to the highest of them, the top and the products, in eV", "methods_and_checks": ["Plane-wave PAW DFT. rev-vdW-DF2 made the structures and vibrations, from starts that learned potentials proposed, and r²SCAN+rVV10, optB88-vdW and RPBE are single points on those structures. optB88-vdW is close kin to rev-vdW-DF2, so their agreement shows little, and RPBE has no dispersion, so it binds large fragments too weakly. A star marks what is adsorbed. Each fragment is alone in its cell on a clean face, where a film that grows is crowded and rough. Energies are electronic, with no zero-point energy unless they say so. Against 15 barriers of small molecules on Ru, Rh, Ir and NiAl, derived from measurements (three are those of functionals that match molecular beams, one of them RPBE), the mean absolute error was 0.41 eV (46% of the mean size) in rev-vdW-DF2, 0.50 (55%) in r²SCAN+rVV10, 0.35 (39%) in optB88-vdW and 0.16 (18%) in RPBE. On average rev-vdW-DF2 put the 7 from the gas 0.56 eV (77%) too low, the 5 splittings on the surface 0.29 eV (31%) too low and the 3 recombinations 0.28 eV (22%) too high. In rev-vdW-DF2, 29 differences between them of over 0.2 eV (0.87 on average) were 58% off, and 86% had the right sign. So rev-vdW-DF2 missed our pass mark (0.2 eV and 25%, with differences under 50% off and 85% right in sign). RPBE met it. Trends between faces are barely tested. No measured case had a halogen, a precursor or a large ligand, or was on Mo or a silicide. In all 26 whole reactions that were checked against tabulated enthalpies (of metal halides, carbonyls and RuO₄), all four methods put the way from the gaseous precursor to the film too far uphill, by a mean 1.6 to 1.9 eV a molecule (47% to 57% of the mean size). Their spread doesn't show this error, and how it's shared among the steps is unknown."], "members": [{"member": "Al₃Ti(110)", "note": "TiCl3* has a moment in r²SCAN+rVV10 that differs from rev-vdW-DF2's by over 2 μB, so that energy may include the slab's own magnetism.", "rev-vdW-DF2": 0.81, "r²SCAN+rVV10": 0.81, "optB88-vdW": 0.79, "RPBE": 0.54}, {"member": "γ-TiAl(110)", "note": "TiCl3* has a moment, but r²SCAN+rVV10 would make the whole slab a magnet. So that method ran without spin, and its energy includes rev-vdW-DF2's change with spin, of -0.01 eV. TiCl3* has a moment in RPBE that differs from rev-vdW-DF2's by over 2 μB, so that energy may include the slab's own magnetism. ", "rev-vdW-DF2": 1.31, "r²SCAN+rVV10": 1.37, "optB88-vdW": 1.3, "RPBE": 1.01}], "agreement": {"margin": 0.05, "all methods but RPBE": {"on_each_member's_sign": {"agree": 2, "disagree": 0}, "on_each_pair's_order": {"agree": 1, "disagree": 0}}, "all methods": {"on_each_member's_sign": {"agree": 2, "disagree": 0}, "on_each_pair's_order": {"agree": 1, "disagree": 0}}, "r²SCAN+rVV10 against rev-vdW-DF2": {"on_each_member's_sign": {"agree": 2, "disagree": 0}, "on_each_pair's_order": {"agree": 1, "disagree": 0}, "mean_difference": 0.03, "mean_absolute_difference_as_percent_of_the_mean_size": 2.8, "mean_absolute_difference_in_changes_between_members_as_percent_of_their_mean_size": 12.0}, "optB88-vdW against rev-vdW-DF2": {"on_each_member's_sign": {"agree": 2, "disagree": 0}, "on_each_pair's_order": {"agree": 1, "disagree": 0}, "mean_difference": -0.015, "mean_absolute_difference_as_percent_of_the_mean_size": 1.4, "mean_absolute_difference_in_changes_between_members_as_percent_of_their_mean_size": 2.0}, "RPBE against rev-vdW-DF2": {"on_each_member's_sign": {"agree": 2, "disagree": 0}, "on_each_pair's_order": {"agree": 1, "disagree": 0}, "mean_difference": -0.285, "mean_absolute_difference_as_percent_of_the_mean_size": 26.9, "mean_absolute_difference_in_changes_between_members_as_percent_of_their_mean_size": 6.0}}}]}